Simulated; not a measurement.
{"formula": "Pt2FeAl", "space_group": "Pmmn", "property": "orbital make-up of the electronic states", "method": {"name": "r²SCAN, with Löwdin's projections of the states", "program": "our DFT code", "known_error": "In our tests on 61 crystals, our DFT code and VASP agreed within 0.05 eV on a centre and 1 point on a share nine times in ten, but another choice of orbitals often changes a share by 10 to 60% of itself, and typically moves a centre by 0.1 eV, or by 0.3 for an early metal's d and 0.7 for a metal's p."}, "notes": ["Our DFT code projects the states on free atoms' orbitals, made orthogonal by Löwdin's method, and our own script averages over energy, so counts and shares are approximate.", "A shell's centre is the mean energy of the middle 80% of its filled states, over all its element's atoms, and its marks are the means around their 10% and 90% points. Its count includes its share of the bonds, so a formally empty shell has one too.", "Energies are from the Fermi level, and states are counted down to −12 eV, or −17 for Al 3p. A shell may have gaps between its marks, so its centre is a mean and needn't be a level. Weight in a distant band can pull a mark far out, and the centre too.", "Densities of states are of both spins, and are converged to about 5%, except beside narrow peaks and in dips. Those at the Fermi level are averaged over about 0.1 eV, so beside a steep edge they take in its tail.", "The rest of the states lies in shells that aren't named, such as most elements' outer s, or in no orbital, as between the atoms. Most metals' empty p shells aren't projected on, so their neighbours' counts and shares take in part of that weight.", "These states are calculated without spin–orbit coupling, which would split Pt 5d.", "The remaining notes are on the crystal's structure and ground state.", "r²SCAN puts the magnetic metals Cr, Fe and Co too low in energy beside many of their compounds, so one that has been made can seem unstable, most of all where that element is among its competing phases.", "r²SCAN can give a metal moments that are too large, or that the real one lacks, and can choose the wrong order."], "structure": {"origin_choice": 2, "cell": {"a": 4.503, "b": 5.54, "c": 4.564}, "sites": [["Pt", "4e", 0.25, 0.4999, 0.2179], ["Fe", "2a", 0.25, 0.25, 0.7186], ["Al", "2b", 0.25, 0.75, 0.7178]], "relaxed_in": "r²SCAN", "starting_structure": "a calculated one from the Alexandria database"}, "values": {"filled_shells": {"Pt 5d": {"electrons_per_atom": 9.1, "centre_eV": -4.08, "lower_mark_eV": -6.3, "upper_mark_eV": -1.8}, "Fe 3d": {"electrons_per_atom": 6.5, "centre_eV": -3.72, "lower_mark_eV": -5.9, "upper_mark_eV": -1.0}, "Al 3p": {"electrons_per_atom": 2.5, "centre_eV": -4.62, "lower_mark_eV": -7.9, "upper_mark_eV": -0.9}}, "states_at_the_fermi_level_per_eV_per_atom": 0.4, "mean_states_per_eV_per_atom_in_ranges_from_the_fermi_level": {"−1.5 to 0 eV": 0.48, "−0.3 to 0 eV": 0.45, "0 to 0.3 eV": 0.33, "0 to 1.5 eV": 0.73}, "shares_at_the_fermi_level_percent": {"Fe 3d": 45, "Pt 5d": 29, "Al 3p": 13, "the rest": 13}, "states_at_the_fermi_level_per_eV_per_atom_of_its_element": {"Pt 5d": 0.23, "Fe 3d": 0.71, "Al 3p": 0.21}}, "ground_state": {"method": "r²SCAN", "program": "our DFT code", "energy_above_hull_meV_per_atom": 41, "magnetic_order": "antiferromagnetic"}, "notes_on_the_results": {"notes": ["Within 1.5 eV of the Fermi level the density of states, per eV and atom and averaged over about 0.1 eV, is highest (1.33) at +0.75 eV. It stays above half of that from +0.53 to +1.38 eV. Within 1.5 eV of the Fermi level it is lowest (0.30) at +0.25 eV."]}, "run_times": {"this_property": ["Our DFT code, r²SCAN single point with density of states (8 atoms, 448 k-points, 2,700-point k-mesh for the density of states, spin-polarised): 2.5 min on 16 vCPUs (Intel Xeon)."]}}